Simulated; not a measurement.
{"formula": "Ca8Pd2Cu", "space_group": "Cm", "property": "Bader charges", "method": {"name": "r²SCAN, with Bader's analysis of the density", "program": "our DFT code", "known_error": "In our tests on over 100 crystals, our DFT code's and VASP's mean charges of an element differed by 0.01 e in the median, and by about 0.3 e at most, in perchlorates, where our DFT code's match a calculation with all the electrons."}, "notes": ["Sites are numbered by element in the order of the structure's list, and are given only where an element's atoms differ by 0.05 e or more.", "A Bader charge is not an oxidation state: in a salt it's usually smaller, and in an alloy it also counts how the atoms share the space.", "Our own script averages the atoms' charges, and gives any maximum of the density on a bond between two like atoms of a non-metal or metalloid to those atoms.", "Electrons between the atoms, as in an electride, count as an atom's unless the density has a maximum there."], "structure": {"cell": {"a": 8.804, "b": 13.093, "c": 6.279, "beta": 107.58}, "sites": [["Ca", "2a", 0, 0, 0], ["Ca", "2a", 0.2735, 0, 0.6143], ["Ca", "4b", 0.1316, 0.2827, 0.7985], ["Ca", "4b", 0.3412, 0.3677, 0.3916], ["Ca", "4b", 0.4292, 0.1337, 0.1961], ["Pd", "4b", 0.1403, 0.1866, 0.313], ["Cu", "2a", 0.6343, 0, 0.9915]], "relaxed_in": "r²SCAN", "starting_structure": "a calculated one from the Alexandria database"}, "values": {"mean_charges_e": {"Ca": 1.06, "Pd": -3.0, "Cu": -2.47}, "charges_of_unlike_sites_e": {"Ca1": 1.17, "Ca2": 1.18, "Ca3": 1.16, "Ca4": 0.89, "Ca5": 1.01}, "mean_basin_volumes_Å3": {"Ca": 21.8, "Pd": 58.4, "Cu": 53.8}}, "ground_state": {"method": "r²SCAN", "program": "our DFT code", "energy_above_hull_meV_per_atom": 88, "magnetic_order": "none"}, "run_times": {"this_property": ["Our DFT code, r²SCAN single point with Bader charges (11 atoms, 270 k-points): 19 s on 16 vCPUs (AMD EPYC)."]}}